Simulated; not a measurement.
{"formula": "Yb2Au3In5", "space_group": "Cmc2_1", "property": "electric field gradients and quadrupole couplings", "method": {"name": "r²SCAN", "program": "dft", "known_error": "These runs use's own PAW data, which differ from the ground state's."}, "notes": ["The gradients are for atoms at rest. Vzz is the tensor's principal value of largest size. A coupling is the size of eQVzz/h, for the isotope's tabulated quadrupole moment Q (Stone, IAEA, INDC(NDS)-0833, 2021). A site's number counts its element's sites in the structure's order.", "Spin–orbit coupling is left out, which can move the gradients at and beside Yb, Au and In. In our tests it moved some heavy elements' by next to nothing, and Bi's in Bi₂Se₃ by over half.", "The remaining notes are on the crystal's structure and ground state.", "r²SCAN binds trivalent Yb too weakly, by about 0.6 eV for each Yb atom beyond its usual error, and divalent YbCl₂ by 0.4, in our tests against measurement. It also puts Yb's filled 4f levels too high, which narrows the gap of a compound of divalent Yb or closes it."], "caution": "Some of these results are doubtful; see the notes after them.", "values": {"sites": {"Yb1": {"Vzz_1e21_V_per_m2": null}, "Yb2": {"Vzz_1e21_V_per_m2": null}, "Au1": {"Vzz_1e21_V_per_m2": 16.9, "asymmetry": 0.05, "Vzz_axis": "at 87° to its shortest bond (to In)", "isotope": "197Au", "quadrupole_coupling_size_MHz": 224, "highest_NQR_line_MHz": 112}, "Au2": {"Vzz_1e21_V_per_m2": -6.2, "asymmetry": 0.33, "Vzz_axis": "along a", "isotope": "197Au", "quadrupole_coupling_size_MHz": 82.0, "highest_NQR_line_MHz": 41.7}, "Au3": {"Vzz_1e21_V_per_m2": 5.93, "asymmetry": 0.49, "Vzz_axis": "at 86° to its shortest bond (to In)", "isotope": "197Au", "quadrupole_coupling_size_MHz": 78.4, "highest_NQR_line_MHz": 40.7}, "In1": {"Vzz_1e21_V_per_m2": 11.6, "asymmetry": 0.91, "isotope": "115In", "quadrupole_coupling_size_MHz": 216, "highest_NQR_line_MHz": 33.5}, "In2": {"Vzz_1e21_V_per_m2": 5.28, "asymmetry": 0.48, "isotope": "115In", "quadrupole_coupling_size_MHz": 98.6, "highest_NQR_line_MHz": 16.1}, "In3": {"Vzz_1e21_V_per_m2": -6.63, "asymmetry": 0.67, "isotope": "115In", "quadrupole_coupling_size_MHz": 124, "highest_NQR_line_MHz": 19.9}, "In4": {"Vzz_1e21_V_per_m2": -9.15, "asymmetry": 0.26, "isotope": "115In", "quadrupole_coupling_size_MHz": 171, "highest_NQR_line_MHz": 28.3}, "In5": {"Vzz_1e21_V_per_m2": 6.82, "asymmetry": 0.51, "isotope": "115In", "quadrupole_coupling_size_MHz": 127, "highest_NQR_line_MHz": 20.8}}}, "structure": {"cell": {"a": 4.533, "b": 27.005, "c": 7.475}, "sites": [["Yb", "4a", 0, 0.0205, 0], ["Yb", "4a", 0, 0.3235, 0.0768], ["Au", "4a", 0, 0.1103, 0.7576], ["Au", "4a", 0, 0.2736, 0.5787], ["Au", "4a", 0, 0.4561, 0.7824], ["In", "4a", 0, 0.0992, 0.371], ["In", "4a", 0, 0.2058, 0.2848], ["In", "4a", 0, 0.2077, 0.871], ["In", "4a", 0, 0.3786, 0.5202], ["In", "4a", 0, 0.4462, 0.1671]], "relaxed_in": "r²SCAN", "starting_structure": "a calculated one from the Materials Project"}, "ground_state": {"method": "r²SCAN", "program": "dft", "energy_above_hull_meV_per_atom": 0, "magnetic_order": "none"}, "notes_on_the_results": {"notes": ["In 10²¹ V/m², Vzz comes out as +4.34 (asymmetry 0.41) at Yb1 and +10.2 (asymmetry 0.36) at Yb2. That isn't given as a value, since the f shell may be partly filled, and this calculation can't be relied on for which of its orbitals are filled.", "By Löwdin's projections in the DFT code, Au1's d orbitals hold 9.59 electrons, and dxy + dx²−y² − (dxz + dyz)/2 − dz² is −0.02, with z along the axis of Vzz; Au2's d orbitals hold 9.58 electrons, and dxy + dx²−y² − (dxz + dyz)/2 − dz² is +0.02, with z along the axis of Vzz; Au3's d orbitals hold 9.59 electrons, and dxy + dx²−y² − (dxz + dyz)/2 − dz² is 0.00, with z along the axis of Vzz. These counts move charge from anions to cations, so they compare only between sites with like neighbours, and to about 0.03 electron. A positive imbalance makes Vzz more positive, but uneven p orbitals, which aren't counted, often outweigh it.", "The gradient at Au1, Au2 and Au3 is less sure than the known error says. Those of linear gold(I) were 11 to 38% too small, and those of square-planar gold(III) up to 1.9 mm/s off, most of all where the measured one is near zero.", "At In1, In2, In3, In4 and In5, a coarser mesh of k-points may change the gradient by up to a quarter, or by 0.04 × 10²¹ V/m² where it is small.", "Where the asymmetry is near 1, Vzz's sign and axis say little.", "The remaining notes are on the crystal's structure and ground state.", "The crystal's relaxation moved far from the starting structure."]}, "run_times": {"this_property": ["r²SCAN single point with electric field gradients (20 atoms, 450 k-points): 69 s on 16 vCPUs (Intel Xeon).", "r²SCAN single point with electric field gradients on a coarser k-mesh as a check (20 atoms, 288 k-points): 8.0 min on 4 vCPUs (Intel Xeon).", "r²SCAN single point (20 atoms, 288 k-points): 2.1 min on 16 vCPUs (AMD EPYC).", "Together these used 85 vCPU-minutes."]}}